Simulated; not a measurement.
{"formula": "K2TcO2F4", "space_group": "C2/m", "property": "orbital make-up of the electronic states", "method": {"name": "r²SCAN, with Löwdin's projections of the states", "program": "our DFT code", "known_error": "In our tests on 61 crystals, our DFT code and VASP agreed within 0.05 eV on a centre and 1 point on a share nine times in ten, but another choice of orbitals often changes a share by 10 to 60% of itself, and typically moves a centre by 0.1 eV, or by 0.3 for an early metal's d and 0.7 for a metal's p."}, "notes": ["Our DFT code projects the states on free atoms' orbitals, made orthogonal by Löwdin's method, and our own script averages over energy, so counts and shares are approximate.", "A shell's centre is the mean energy of the middle 80% of its filled states, over all its element's atoms, and its marks are the means around their 10% and 90% points. Its count includes its share of the bonds, so a formally empty shell has one too.", "What a shell has below the lowest energy that is counted, as in the 2s bands of N, O and F, is left out, so its count can be short.", "Energies are from the valence-band top, and states are counted down to −12 eV, or −17 for K 3p. A shell may have gaps between its marks, so its centre is a mean and needn't be a level. Weight in a distant band can pull a mark far out, and the centre too.", "The shares of the highest filled and the lowest empty state are means over any states that are degenerate with them. Those within 0.3 eV can differ, since a flatter band nearby can outweigh that state.", "The rest of the states lies in shells that aren't named, such as most elements' outer s, or in no orbital, as between the atoms. Most metals' empty p shells aren't projected on, so their neighbours' counts and shares take in part of that weight.", "The remaining notes are on the crystal's structure and ground state.", "r²SCAN can choose the wrong magnetic order, or give one to a crystal that really has none."], "caution": "The crystal's structure or ground state is in some doubt; see the notes after the results.", "structure": {"cell": {"a": 9.862, "b": 5.82, "c": 4.642, "beta": 91.85}, "sites": [["K", "4i", 0.3346, 0, 0.699], ["Tc", "2a", 0, 0, 0], ["O", "4i", 0.1421, 0, 0.2346], ["F", "8j", 0.0841, 0.2441, 0.7792]], "relaxed_in": "r²SCAN", "starting_structure": "a calculated one from the Alexandria database"}, "values": {"filled_shells": {"K 3p": {"electrons_per_atom": 6.0, "centre_eV": -11.29, "lower_mark_eV": -11.4, "upper_mark_eV": -11.2}, "Tc 4d": {"electrons_per_atom": 4.3, "centre_eV": -4.46, "lower_mark_eV": -5.8, "upper_mark_eV": -0.4}, "O 2p": {"electrons_per_atom": 4.7, "centre_eV": -2.07, "lower_mark_eV": -5.0, "upper_mark_eV": -0.9}, "F 2p": {"electrons_per_atom": 5.6, "centre_eV": -3.61, "lower_mark_eV": -5.6, "upper_mark_eV": -2.0}}, "shares_within_0.3_eV_of_the_valence_band_top_percent": {"Tc 4d": 61, "F 2p": 36, "O 2p": 1, "the rest": 2}, "shares_within_0.3_eV_of_the_conduction_band_bottom_percent": {"Tc 4d": 76, "F 2p": 22, "the rest": 1}, "shares_of_the_highest_filled_state_percent": {"Tc 4d": 60, "F 2p": 36, "O 2p": 2, "the rest": 2}, "shares_of_the_lowest_empty_state_percent": {"Tc 4d": 76, "F 2p": 22, "the rest": 1}}, "ground_state": {"method": "r²SCAN", "program": "our DFT code", "energy_above_hull_meV_per_atom": 47, "magnetic_order": "antiferromagnetic"}, "notes_on_the_results": {"notes": ["The highest energy at which K 3p holds most of the states is −11.17 eV, and the next band begins 5.15 eV above that.", "The remaining notes are on the crystal's structure and ground state.", "Without a U, the gap in r²SCAN of a compound with moments on an open d shell can be several times too narrow."]}, "run_times": {"this_property": ["Our DFT code, r²SCAN single point with density of states (18 atoms, 90 k-points, 720-point k-mesh for the density of states, spin-polarised): 2.0 min on 16 vCPUs (Intel Xeon)."]}}